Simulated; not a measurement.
{"step": "cyclo[C(CHCH2)CHCHCHCH]* → cyclo[C(CHCH)CHCHCHCH]* + H*", "face": "Ru(10-11)", "about": "Part of a network of reactions for the thermal atomic layer deposition of Ru on itself. The slab was cut from the crystal at rev-vdW-DF2's lattice (a = 2.711, c = 4.276 Å), and is 6.5 Å thick, with its lowest 50% of atoms held. In rev-vdW-DF2 its surface energy is 10% above that of the lowest face that was tried, (0001). In rev-vdW-DF2's tests of this slab with Cl, CO and an adatom, a finer k-mesh than the energies' moved an energy of adsorption by up to 0.02 eV (1.0%), a wider cell (where the site was the same) by 0.008 eV (0.4%), and more held layers by 0.09 eV (4.8%), where the percentages are of those energies' mean size.", "method": "Plane-wave PAW DFT in our DFT code. rev-vdW-DF2 made the structures and vibrations, from starts that learned potentials proposed, and r²SCAN+rVV10, optB88-vdW and RPBE are single points on those structures. optB88-vdW is close kin to rev-vdW-DF2, so their agreement shows little, and RPBE has no dispersion, so it binds large fragments too weakly. A star marks what is adsorbed. Each fragment is alone in its cell on a clean face, where a film that grows is crowded and rough. Energies are electronic, with no zero-point energy unless they say so. The slab is Ru56, with its lowest 28 atoms held, in a cell of 0.93 nm² by 22.5 Å, with a dipole correction. Its k-mesh is 2×2 shifted for structures and 3×3 for energies, which are extrapolated from a Gaussian smearing of 0.2 eV. Each energy had a search for lower electronic states. rev-vdW-DF2's also tested for a magnet, and the other methods have spin only where it found one. Wavenumbers are with the slab held still, so by the reduced mass the stretch of a bond to one of its atoms is too low, by up to about half where that atom is much the lighter. Reactants and products are each at their lowest found, and apart, from runs that aren't among those timed here. Atoms count as bonded within 1.22 times the sum of their covalent radii plus 0.1 Å, and hollows of different stacking aren't told apart.", "search": "The learned potential PET-MAD began 18 scans and 40 guesses with the bonds half made, and refined the lowest, which it also tried at 24 other places. Another learned potential climbed from 32 copies of the lowest tops. DFT tried 4 of the lowest paths, and a lower one may exist. Moves between sites and conformers are taken to be faster than the step. One calculator jumped between all these structures, which is the likely cause of any warning on its trajectory's energy.", "known_errors": ["Against 15 barriers of small molecules on Ru, Rh, Ir and NiAl, derived from measurements (three are those of functionals that match molecular beams, one of them RPBE), the mean absolute error was 0.41 eV (46% of the mean size) in rev-vdW-DF2, 0.50 (55%) in r²SCAN+rVV10, 0.35 (39%) in optB88-vdW and 0.16 (18%) in RPBE. On average rev-vdW-DF2 put the 7 from the gas 0.56 eV (77%) too low, the 5 splittings on the surface 0.29 eV (31%) too low and the 3 recombinations 0.28 eV (22%) too high. In rev-vdW-DF2, 29 differences between them of over 0.2 eV (0.87 on average) were 58% off, and 86% had the right sign. So rev-vdW-DF2 missed our pass mark (0.2 eV and 25%, with differences under 50% off and 85% right in sign). RPBE met it. Trends between faces are barely tested. No measured case had a halogen, a precursor or a large ligand, or was on Mo or a silicide.", "A random 162 steps were searched again on PET-MAD alone, about three times as hard and from another seed. In rev-vdW-DF2 its top was over 0.1 eV lower (about 14% of a typical barrier) in 24, and that much higher in 11. Only 10 of the lower ones were converged saddles that lead to the products, and those were at most 0.5 eV lower.", "As a test of the program alone, VASP made r²SCAN+rVV10 single points on the same structures for 1099 steps of smaller fragments without spin. Its barriers differed from our DFT code's by a mean 0.004 eV (0.6% of their mean size), and by at most 0.03."], "outcome": "The top is a saddle that was converged on DFT's forces, with a negative curvature along its mode. DFT relaxations from its two sides gave the structures before and after it. Those could stop at 0.05 eV/Å, so either may be a shelf and no true minimum.", "top_above_the_reactants_eV": {"rev-vdW-DF2": 0.42, "r²SCAN+rVV10": 0.43, "optB88-vdW": 0.47, "RPBE": 0.47, "range": "0.05 eV, 11% of their mean size (0.05 eV without RPBE)"}, "reaction_energy_eV": {"rev-vdW-DF2": -0.28, "r²SCAN+rVV10": -0.37, "optB88-vdW": -0.18, "RPBE": -0.22, "range": "0.19 eV, 72% of their mean size (0.19 eV without RPBE)", "signs": "agree"}, "rates": {"about": "By transition-state theory, at kT/h over the highest in free energy of the top and the two sides, with no tunnelling, diffusion or count of equivalent paths. Where two fragments meet, a constant is per site, and is to be multiplied by both coverages. The adsorbate's atoms vibrate harmonically on a rigid slab, with imaginary modes and those under 50 cm⁻¹ raised to that, which understates the entropy of what is loosely bound.", "°C": [200, 300, 400], "forward": {"rev-vdW-DF2_zero_point_change_to_the_top_eV": -0.13, "rev-vdW-DF2_prefactor_over_the_top_at_300_°C_per_s": "8.2e+12", "log10_rate_constant_per_s": {"rev-vdW-DF2": [9.8, 10.4, 10.8], "r²SCAN+rVV10": [9.7, 10.3, 10.8], "optB88-vdW": [9.3, 10.0, 10.5], "RPBE": [9.3, 10.0, 10.5], "range": [0.5, 0.4, 0.3], "range_without_RPBE": [0.5, 0.4, 0.3]}}, "backward": {"rev-vdW-DF2_zero_point_change_to_the_top_eV": -0.01, "rev-vdW-DF2_prefactor_over_the_top_at_300_°C_per_s": "1.1e+13", "log10_rate_constant_per_s": {"rev-vdW-DF2": [5.7, 7.0, 8.0], "r²SCAN+rVV10": [4.6, 6.1, 7.2], "optB88-vdW": [6.2, 7.5, 8.4], "RPBE": [5.7, 7.1, 8.0], "range": [1.6, 1.4, 1.2], "range_without_RPBE": [1.6, 1.4, 1.2]}}}, "in_rev-vdW-DF2": {"apart": {"cyclo[C(CHCH2)CHCHCHCH]*": "C to 2 Ru; C to 1 Ru (×5)", "cyclo[C(CHCH)CHCHCHCH]*": "C to 3 Ru; C to 1 Ru (×6)", "H*": "H to 3 Ru"}, "along_the_path": {"before": {"eV_against_the_top_on_the_structures_mesh": -0.42, "parting_C1–H2_Å": 1.14, "bonded": "C to 2 Ru; C to 1 Ru (×5)"}, "top": {"eV_against_the_top_on_the_structures_mesh": 0.0, "parting_C1–H2_Å": 1.63, "bonded": "C to 2 Ru; H to 1 Ru; C to 1 Ru (×5)"}, "after": {"eV_against_the_top_on_the_structures_mesh": -0.57, "parting_C1–H2_Å": 3.05, "bonded": "C to 2 Ru; H to 3 Ru; C to 1 Ru (×5)"}}, "at_the_top": {"bonds_to_the_slab_Å": {"C1–Ru(s)": [2.09, 2.19], "H2–Ru(s)": [1.67], "C4–Ru(s)": [2.16], "C7–Ru(s)": [2.19], "C9–Ru(s)": [2.18], "C11–Ru(s)": [2.18], "C13–Ru(s)": [2.18]}, "own_bonds_Å": {"C1–C4": 1.43, "C4–C6": 1.45, "C6–C7": 1.45, "C7–C9": 1.48, "C9–C11": 1.48, "C6–C13": 1.46, "C11–C13": 1.47}, "bader_charge_e": -0.77, "bader_charges_e": {"C1": -0.26, "C4": -0.11, "C6": -0.07, "C7": -0.12, "C9": -0.15, "C11": -0.15, "C13": -0.13}, "work_function_eV": {"clean": 5.2, "with_it": 4.25}, "d_band_centre_of_the_bonded_atoms_when_clean_eV": -1.38, "largest_move_of_a_slab_atom_Å": 0.16, "wavenumbers_cm-1": "807i 85 105 181 288 315 352 371 422 451 502 515 539 578 673 684 729 741 764 802 846 875 891 911 944 1003 1063 1123 1179 1196 1230 1258 1271 1334 1416 1791 2966 2980 3004 3025 3048 3077", "structure_Å": "C1 0.00 0.00 1.65; H2 -0.72 1.46 1.77; H3 0.98 0.13 2.13; C4 -0.78 -1.09 2.15; H5 -0.30 -1.81 2.83; C6 -2.20 -1.25 1.93; C7 -3.18 -0.19 1.88; H8 -2.98 0.79 2.31; C9 -4.52 -0.80 1.92; H10 -5.31 -0.35 2.55; C11 -4.34 -2.27 1.94; H12 -5.00 -2.90 2.56; C13 -2.90 -2.54 1.92; H14 -2.46 -3.42 2.41; Ru(s) -0.45 1.35 0.12; Ru(s) -0.35 -1.47 0.07; Ru(s) -2.73 -0.05 -0.26; Ru(s) -5.37 -0.03 0.07; Ru(s) -5.37 -2.78 0.10; Ru(s) -2.72 -2.80 -0.24"}}, "run_times": ["a search for a fragment's poses with the learned potential PET-MAD (70 atoms): 442 s on 16 vCPUs (AMD EPYC).", "a search for a step's saddles with the learned potential PET-MAD (70 atoms): 360 s on 16 vCPUs (AMD EPYC).", "rev-vdW-DF2 search for a saddle and its ends in our DFT code, with the learned potential PET-MAD choosing the steps, 2 runs (70 atoms): 356 to 572 s each on 16 vCPUs (AMD EPYC).", "rev-vdW-DF2 relaxation of a slab in our DFT code (56 atoms): 27 s on 16 vCPUs (AMD EPYC).", "rev-vdW-DF2 single point on a slab in our DFT code, with a search for lower electronic states, 3 runs (56 to 70 atoms): 19 to 239 s each on 16 vCPUs (AMD EPYC).", "r²SCAN+rVV10 single point on a slab in our DFT code, with a search for lower electronic states, 2 runs (56 to 70 atoms): 134 to 205 s each on 16 vCPUs (AMD EPYC, Intel Xeon).", "optB88-vdW single point on a slab in our DFT code, with a search for lower electronic states, 2 runs (56 to 70 atoms): 45 to 72 s each on 16 vCPUs (AMD EPYC, Intel Xeon).", "RPBE single point on a slab in our DFT code, with a search for lower electronic states, 2 runs (56 to 70 atoms): 44 to 65 s each on 16 vCPUs (AMD EPYC, Intel Xeon).", "searches for saddles and their ends with a learned potential, and not DFT (70 atoms): 9 s on one shared H100.", "rev-vdW-DF2 force constants of an adsorbate by finite differences in our DFT code, 3 runs (70 atoms): 376 to 680 s each on 16 vCPUs (AMD EPYC, Intel Xeon)."]}